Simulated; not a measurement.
{"formula": "CaIn2P2", "space_group": "P6_3/mmc", "property": "surface energy and band edges", "of": {"face": "(1 0 -1 1)", "terminations": ["In (out of CaIn2), with In at 0.55 Å, P at 0.91 Å and Ca at 1.71 Å beneath it as cut", "P, with CaIn (out of CaIn2) at 1.50 Å and In at 2.06 Å beneath it as cut"]}, "method": {"name": "r²SCAN on a slab", "program": "dft"}, "notes": ["The cut isn't flat, but goes round some atoms.", "The cut breaks 6.9 In–P (2.62 Å) and 5.5 Ca–P (2.95 Å) bonds per nm², for the two new faces together.", "The slab's two sides differ, so its energy and stress are their means, and any pair of numbers is in the order of the terminations.", "The slab is bare and stoichiometric. A learned potential (PET-OMat) chose its cut."], "caution": "Some of these results are doubtful; see the notes after them.", "structure": {"cell": {"a": 4.048, "c": 17.479}, "sites": [["Ca", "2a", 0, 0, 0], ["In", "4f", "1/3", "2/3", 0.1701], ["P", "4f", "1/3", "2/3", 0.6027]], "relaxed_in": "r²SCAN", "starting_structure": "a measured one from the Crystallography Open Database", "slab": {"atoms": 100, "thickness_A": 17.2, "surface_cell": {"a": 8.1, "b": 17.94, "gamma": 83.5}}}, "values": {"mean_surface_energy_J_per_m2": null, "ionisation_energy_eV": null, "electron_affinity_eV": null}, "ground_state": {"method": "r²SCAN", "program": "dft", "energy_above_hull_meV_per_atom": 0, "magnetic_order": "none"}, "notes_on_the_results": {"notes": ["As cut, the slab has an electric field inside, from a polar cut or from charge that passes between its sides, and it wasn't relaxed. Another termination of this face needn't have one. Such a field tilts a slab's levels, and makes its energy depend on its thickness. So its figures are unreliable, and none is given as a value.", "The remaining notes are on the crystal's structure and ground state.", "At its size, the gap in r²SCAN is typically 20 to 40% too narrow, by our tests, and can be under half the real one."], "on_the_method": {"known_error": "None applies, since it gives no value."}}, "run_times": {"this_property": ["The learned potential PET-OMat, first guess at the structure, which DFT may not use (10 atoms): 13 s on 4 vCPUs (AMD EPYC).", "The learned potential PET-OMat, screening and relaxations of candidate slabs, 3 runs (at most 128 atoms): from 29 s (1 face) to 6.9 min (15 faces) on 16 vCPUs (AMD EPYC), summing to 9.3 min.", "r²SCAN relaxation in a fixed cell, 2 runs (30 atoms, cell with vacuum): 73 s (27 k-points, 4 steps) and 4.0 min (12 k-points, 6 steps) on 4 vCPUs.", "r²SCAN single point (30 atoms, 56 k-points, cell with vacuum): 4 s on one H100 GPU.", "r²SCAN single point, 2 runs: 47 s (10 atoms, 1,064 k-points) and 1.9 min (20 atoms, 532 k-points) on 4 vCPUs.", "r²SCAN relaxation in a fixed cell, 6 runs (cell with vacuum): from 24 s (20 atoms, 24 k-points, 6 steps) to 3.9 min (100 atoms, 15 k-points, 6 steps) on 16 vCPUs (AMD EPYC), summing to 8.8 min.", "r²SCAN single point, 7 runs (cell with vacuum): from 32 s (60 atoms, 6 k-points) to 5.3 min (100 atoms, 28 k-points) on 16 vCPUs (AMD EPYC), summing to 16 min.", "r²SCAN single point, 5 runs: from 22 s (20 atoms, 12 k-points, cell with vacuum) to 42 s (30 atoms, 10 k-points, cell with vacuum) on 4 vCPUs (AMD EPYC), summing to 2.8 min.", "HSE06 single point with band energies (10 atoms, 98 k-points, bands at 3 k-points): 22 s on 16 vCPUs (AMD EPYC).", "r²SCAN single point with band energies (10 atoms, 98 k-points, bands at 1 k-point): 9 s on 4 vCPUs (AMD EPYC).", "r²SCAN single point with band energies (40 atoms, 28 k-points, bands at 26 k-points, cell with vacuum): 66 s on 16 vCPUs (AMD EPYC).", "HSE06 single point, 3 runs (cell with vacuum): from 36 s (20 atoms, 12 k-points) to 10 min (60 atoms, 6 k-points) on 16 vCPUs (AMD EPYC), summing to 12 min.", "Together these used 14 vCPU-hours and 4 s of an H100.", "These runs were for 4 cuts of its faces together."]}}